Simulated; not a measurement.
{"formula": "Sr2AgSi3", "space_group": "Fddd", "property": "relaxed structure and formation energy", "method": {"name": "r²SCAN", "program": "dft", "known_error": "On alloys and other crystals with few anions or none in our tests, it missed measured formation enthalpies by 0.05 eV per atom and volumes by 1.5% on average. Its competing phases and elements may have used any of our builds. Put on one zero, their energies agreed within 0.13 meV per atom in nine of ten, but about one magnetic run in fifty ended in another state."}, "notes": ["A learned potential took the relaxation's first steps, and DFT finished it. No distortion of lower symmetry was looked for, except any that an order of spins or orbitals brings, so the crystal may be unstable against one.", "The hull is built from a list of measured and predicted phases of these elements, in the same method. Most of those were relaxed by a learned potential and then loosely by DFT, which in a few left the potential's cell as it was.", "In our tests the cohesive energies of 22 transition metals missed by 0.4 eV per atom on average, and a compound carries its elements' errors in proportion.", "The states at the Fermi level are averaged over about 0.1 eV.", "A label such as Sr1 counts that element's sites, in the structure's order.", "The formation energy is relative to fcc Sr (ferromagnetic in r²SCAN, unlike the real metal; the moments lower that metal by about 8 meV per Sr atom), fcc Ag and diamond Si."], "values": {"formation_energy_eV_per_atom": -0.531, "energy_above_hull_meV_per_atom": 0, "cohesive_energy_eV_per_atom": 3.94, "band_gap_eV": 0.0, "states_at_fermi_level_per_eV_per_atom": 0.18, "unenhanced_sommerfeld_coefficient_mJ_per_K2_per_mol_of_atoms": 0.43, "density_g_per_cm3": 4.25, "volume_Å3_per_atom": 23.92, "magnetic_order": "none", "dimensions_of_bonding": 3, "is_polar": false, "nearest_neighbours_Å": {"Si–Si": 2.36, "Ag–Si": 2.51, "Sr–Si": 3.28, "Sr–Ag": 3.36}, "neighbours": {"Sr1": "4 Ag (2 at 3.36 and 2 at 3.37 Å) and 8 Si at 3.37 to 3.41 Å", "Sr2": "10 Si at 3.28 to 3.42 Å and 2 Ag at 3.37 Å", "Ag": "3 Si (1 at 2.51 and 2 at 2.52 Å) and 6 Sr (2 at 3.36 and 4 at 3.37 Å)", "Si1": "2 Si at 2.36 Å, 1 Ag at 2.51 Å and 6 Sr (2 at 3.31 and 4 at 3.40 Å)", "Si2": "2 Si at 2.36 and 2.37 Å, 1 Ag at 2.52 Å and 6 Sr at 3.28 to 3.42 Å"}, "lowest_mixture_of_other_formulas": [{"formula": "SrAg2Si2", "space_group": "I4/mmm", "share_of_atoms": 0.417, "formation_energy_eV_per_atom": -0.309, "structure_is_from": "the Materials Project"}, {"formula": "SrSi", "space_group": "Cmcm", "share_of_atoms": 0.333, "formation_energy_eV_per_atom": -0.547, "structure_is_from": "the Materials Project"}, {"formula": "SrSi2", "space_group": "P4_132", "share_of_atoms": 0.25, "formation_energy_eV_per_atom": -0.424, "structure_is_from": "the Materials Project"}], "energy_above_that_mixture_meV_per_atom": -113}, "structure": {"origin_choice": 2, "cell": {"a": 8.448, "b": 14.641, "c": 18.563}, "sites": [["Sr", "16g", 0.125, 0.125, 0.0006], ["Sr", "16g", 0.125, 0.125, 0.5006], ["Ag", "16f", 0.125, 0.2919, 0.125], ["Si", "16f", 0.125, 0.4632, 0.125], ["Si", "32h", 0.1169, 0.2941, 0.8764]], "relaxed_in": "r²SCAN", "before_relaxation": {"source": "a guess, made by putting other elements into another crystal's structure, and relaxing or resizing it with learned potentials", "space_group": "Fddd", "origin_choice": 2, "cell": {"a": 8.471, "b": 14.678, "c": 18.596}, "sites": [["Sr", "16g", 0.125, 0.125, 0.0003], ["Sr", "16g", 0.125, 0.125, 0.5], ["Ag", "16f", 0.125, 0.2918, 0.125], ["Si", "16f", 0.125, 0.4639, 0.125], ["Si", "32h", 0.1169, 0.2944, 0.8769]]}}, "notes_on_the_results": {"notes": ["Another structure of this formula, one built by analogy with a form of Ca₂AgSi₃, in space group Fmmm, lies 1 meV per atom below the crystal, which counts as a tie, and has nearly the same volume.", "The relaxed crystal is itself among the listed phases, one built by analogy with a form of Ba₂AgSi₃.", "No moments survive from a start with parallel spins."]}, "run_times": {"relaxation_and_ground_state": ["The learned potential PET-MAD, first guess at the structure, which DFT may not use (24 atoms): 13 s on 4 vCPUs (AMD EPYC).", "r²SCAN single point (24 atoms, 3×3×3 k-mesh, spin-polarised): 41 s on 4 vCPUs (Intel Xeon).", "r²SCAN single point, 3 runs (24 atoms): from 10 s (75 k-points, light settings) to 24 s (192 k-points) on 16 vCPUs (Intel Xeon), summing to 56 s.", "r²SCAN relaxation (24 atoms, 96 k-points, 5 steps): 21 s on 16 vCPUs (Intel Xeon).", "r²SCAN single point with band energies (24 atoms, 96 k-points, bands at 95 k-points): 40 s on 16 vCPUs (Intel Xeon).", "Together these used 35 vCPU-minutes."]}}